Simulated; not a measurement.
{"formula": "BaLaGaS4", "space_group": "P2_1/m", "property": "dielectric response", "method": {"name": "r²SCAN perturbation theory for the field, and r²SCAN+rVV10 finite displacements for the vibrations, at 0 K", "program": "dft", "known_error": "In our tests against measurements, in r²SCAN, electronic permittivities of main-group and closed-shell compounds were typically 4% too high (65 crystals)."}, "notes": ["The indices and the reflectance, at normal incidence, hold well below the gap and above the vibrations, and the polarisability is by Clausius and Mossotti's relation. A single permittivity is a mean over directions, and the single index and the reflectance follow from the mean electronic permittivity. The principal indices are listed lowest first, and the birefringence is their spread.", "Tensors have x along a and y in the plane of a and b, and a Born tensor is that of the atom at its site's listed position, with a row for each direction of the field. An element's sites are numbered in the structure's order.", "The listed frequencies are harmonic, at Γ and transverse, with each degenerate set given once, and a negative one is imaginary. Stability away from Γ wasn't calculated.", "The remaining notes are on the crystal's structure and ground state.", "The gap in r²SCAN+rVV10 is typically 20 to 30% too narrow, by our tests."], "caution": "Some of these results are doubtful; see the notes after them.", "structure": {"cell": {"a": 6.636, "b": 6.661, "c": 8.529, "beta": 108.08}, "sites": [["Ba", "2e", 0.2369, 0.25, 0.4342], ["La", "2e", 0.2712, 0.25, 0.9452], ["Ga", "2e", 0.723, 0.25, 0.8125], ["S", "2e", 0.9171, 0.25, 0.6379], ["S", "2e", 0.9212, 0.25, 0.0805], ["S", "4f", 0.4923, 0.5087, 0.7655]], "relaxed_in": "r²SCAN+rVV10", "starting_structure": "a calculated one from the Alexandria database"}, "values": {"static_permittivity": null, "electronic_permittivity": 5.33, "ionic_permittivity": null, "refractive_index": 2.31, "principal_refractive_indices": [2.258, 2.311, 2.353], "birefringence": 0.096, "reflectance_below_the_gap": 0.156, "electronic_polarisability_Å3_per_formula_unit": 25.3, "static_permittivity_tensor": null, "electronic_permittivity_tensor": [[5.5, 0, -0.12], [0, 5.34, 0], [-0.12, 0, 5.13]], "born_charges_e": [{"site": "Ba", "mean": 2.94, "tensor": [[2.55, 0, -0.06], [0, 2.52, 0], [-0.25, 0, 3.76]]}, {"site": "La", "mean": 3.82, "tensor": [[4.54, 0, -0.32], [0, 3.71, 0], [0.03, 0, 3.2]]}, {"site": "Ga", "mean": 2.2, "tensor": [[2.56, 0, 0.07], [0, 2.13, 0], [-0.18, 0, 1.93]]}, {"site": "S1", "mean": -2.26, "tensor": [[-2.71, 0, 0.22], [0, -1.66, 0], [0.45, 0, -2.42]]}, {"site": "S2", "mean": -2.27, "tensor": [[-2.53, 0, -0.21], [0, -1.96, 0], [-0.31, 0, -2.34]]}, {"site": "S3", "mean": -2.21, "tensor": [[-2.2, -0.25, 0.16], [-0.23, -2.37, -0.21], [0.13, -0.14, -2.07]]}], "infrared_active_frequencies_cm-1": [-55, 62, 72, 109, 124, 130, 134, 145, 175, 177, 186, 210, 228, 270, 340, 354, 366, 385], "permittivity_that_each_adds": null, "other_optical_frequencies_cm-1": [49, 66, 76, 83, 87, 92, 102, 112, 128, 149, 154, 172, 191, 200, 211, 244, 256, 341, 357, 361, 378], "highest_polar_longitudinal_frequency_cm-1": 396}, "ground_state": {"method": "r²SCAN+rVV10", "program": "dft", "energy_above_hull_meV_per_atom": 4, "magnetic_order": "none"}, "notes_on_the_results": {"notes": ["The static permittivity is too unsure to count as a result. A vibration at Γ is imaginary, at 55i cm⁻¹, so in r²SCAN+rVV10 the crystal would distort, unless zero-point motion or heat holds it. The ions' response holds only at a minimum. Moving the atoms along the vibration at 55i cm⁻¹ would lower the space group to P2_1. From the electrons and the real vibrations alone, the static permittivity would be 10.5 along b, and from 11.5 to 13.6 in the plane of a and c, with a mean of 11.9. That leaves out a polar vibration that came out imaginary or at zero, so a real crystal's value may be far higher for a field along that vibration's dipole.", "The lowest optical vibration's kinetic energy is 77% S and 21% La, and the highest one's 77% S and 22% Ga.", "By site, the lowest vibration's kinetic energy is 68% S2 and 21% La.", "The structure's symmetry forbids piezoelectricity."]}, "run_times": {"this_property": ["r²SCAN+rVV10 finite-difference Γ-point phonons with their ground state (14 atoms, 48 k-points): 61 s on 16 vCPUs (AMD EPYC).", "r²SCAN DFPT permittivity and Born charges with their ground state (14 atoms, 48 k-points, further k-points of its own for the field's response): 49 s on 16 vCPUs (AMD EPYC).", "Together these used 29 vCPU-minutes."]}}